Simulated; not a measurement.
{"formula": "C2H6ClCuSe", "space_group": "P2_1/c", "property": "Bader charges", "method": {"name": "r²SCAN+rVV10, with Bader's analysis of the density", "program": "our DFT code", "known_error": "In our tests on over 100 crystals, our DFT code's and VASP's mean charges of an element differed by 0.01 e in the median, and by about 0.3 e at most, in perchlorates, where our DFT code's match a calculation with all the electrons."}, "notes": ["A Bader charge is not an oxidation state: in a salt it's usually smaller, and in an alloy it also counts how the atoms share the space.", "Our own script averages the atoms' charges, and gives any maximum of the density on a bond between two like atoms of a non-metal or metalloid to those atoms.", "The remaining notes are on the crystal's structure and ground state.", "r²SCAN binds monovalent Cu in halides too weakly against divalent Cu and the metal, by 0.3 to 0.5 eV for each Cu atom in our tests against measurement. So it makes the real CuCl, CuBr and CuI unstable, and halides with less Cu too stable.", "r²SCAN+rVV10 puts Cu's and Ag's filled d levels too high, so such a compound's gap is typically 0.6 to 1.1 eV too narrow, and can close."], "values": {"mean_charges_e": {"Cu": 0.5, "C": -0.24, "H": 0.08, "Se": 0.21, "Cl": -0.68}, "mean_basin_volumes_Å3": {"Cu": 14.7, "C": 11.1, "H": 6.2, "Se": 22.1, "Cl": 31.4}}, "structure": {"cell": {"a": 7.011, "b": 6.712, "c": 10.865, "beta": 93.98}, "sites": [["Cu", "4e", -0.0041, 0.053, 0.1214], ["C", "4e", 0.2291, 0.1191, 0.3947], ["C", "4e", 0.382, 0.125, 0.7065], ["H", "4e", 0.109, 0.0967, 0.4514], ["H", "4e", 0.2769, 0.5221, 0.859], ["H", "4e", 0.3553, 0.5038, 0.1469], ["H", "4e", 0.3436, 0.1999, 0.4458], ["H", "4e", 0.4457, 0.2467, 0.6572], ["H", "4e", 0.4695, 0.0847, 0.7895], ["Se", "4e", 0.1338, 0.2096, 0.7589], ["Cl", "4e", 0.2381, 0.6314, 0.5299]], "relaxed_in": "r²SCAN+rVV10", "starting_structure": "a calculated one from the Materials Project"}, "ground_state": {"method": "r²SCAN+rVV10", "program": "our DFT code", "energy_above_hull_meV_per_atom": 66, "magnetic_order": "none"}, "run_times": {"this_property": ["Our DFT code, r²SCAN+rVV10 single point with Bader charges (44 atoms, 90 k-points): 26 s on 16 vCPUs (AMD EPYC)."]}}